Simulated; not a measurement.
{"formula": "Mg4RhIrGe2", "space_group": "P-6m2", "property": "surface energy and work function", "of": {"face": "(0 0 0 1)", "terminations": ["Mg, with RhGe at 1.47 Å beneath it as cut", "Mg, with IrGe at 1.46 Å beneath it as cut"]}, "method": {"name": "r²SCAN on a slab", "program": "dft", "known_error": "In our r²SCAN tests, work functions were 0.2 eV too low on average and up to 0.7 (37 faces of 16 crystals), and five elements' mean surface energies within 21% of measurement; compounds' are untested."}, "notes": ["The surface stress is rough: in our test on one face of a metal, it went from 0.8 to 1.9 N/m with the mesh and the thickness.", "The cut breaks 19.0 Mg–Mg (2.86 Å), 6.3 Mg–Ir (2.91 Å) and 6.3 Mg–Rh (2.92 Å) bonds per nm², for the two new faces together.", "The slab's two sides differ, so its energy and stress are their means, and any pair of numbers is in the order of the terminations.", "The slab is bare and stoichiometric. A learned potential (PET-OMat) chose its cut and starting positions, from which r²SCAN relaxed it, with its middle held. A reconstruction may have been missed, and no other thickness was tried.", "The values leave out spin–orbit coupling."], "values": {"mean_surface_energy_J_per_m2": 0.89, "work_function_eV": [2.74, 2.72], "mean_tensile_surface_stress_averaged_over_directions_N_per_m": 0.9, "outer_atoms_move_out_from_slab_middle_A": [{"Mg": -0.13}, {"Mg": -0.1}]}, "structure": {"cell": {"a": 4.271, "c": 8.757}, "sites": [["Mg", "2g", 0, 0, 0.3335], ["Mg", "2h", "1/3", "2/3", 0.1679], ["Rh", "1a", 0, 0, 0], ["Ir", "1d", "1/3", "2/3", 0.5], ["Ge", "1e", "2/3", "1/3", 0], ["Ge", "1f", "2/3", "1/3", 0.5]], "relaxed_in": "r²SCAN", "starting_structure": "a calculated one from the Open Quantum Materials Database", "slab": {"atoms": 16, "thickness_A": 17.5, "surface_cell": {"a": 4.27, "b": 4.27, "gamma": 120.0}}}, "ground_state": {"method": "r²SCAN", "program": "dft", "energy_above_hull_meV_per_atom": 1, "magnetic_order": "none"}, "run_times": {"this_property": ["The learned potential PET-OMat, first guess at the structure, which DFT may not use (8 atoms): 8 s on 4 vCPUs (AMD EPYC).", "The learned potential PET-OMat, screening and relaxations of candidate slabs, 3 runs (at most 112 atoms): from 44 s (1 face) to 6.3 min (13 faces) on 16 vCPUs (AMD EPYC), summing to 8.1 min.", "r²SCAN relaxation in a fixed cell, 5 runs (cell with vacuum): from 20 s (16 atoms, 81 k-points, 4 steps) to 3.0 min (48 atoms, 20 k-points, 6 steps) on 16 vCPUs, summing to 5.6 min.", "r²SCAN single point, 6 runs: from 8 s (16 atoms, 169 k-points, cell with vacuum) to 84 s (48 atoms, 42 k-points, cell with vacuum) on 16 vCPUs, summing to 4.6 min.", "r²SCAN single point, 3 runs (8 atoms): from 42 s (1,352 k-points) to 4.2 min (1,560 k-points) on 4 vCPUs (Intel Xeon), summing to 7.2 min.", "Together these used 5.4 vCPU-hours.", "These runs were for 5 cuts of its faces together."]}}